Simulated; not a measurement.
{"formula": "LuCoC2", "space_group": "Amm2", "property": "relaxed structure and ground state", "method": {"name": "rVV10", "program": "VASP 6.6.1", "in_general": "The crystal is relaxed with density functional theory in VASP, a plane-wave PAW code, using rVV10, a nonlocal van der Waals functional, with spin. DFT starts from a learned potential's guess (PET-MAD or PET-OMat) where that lies near the starting structure, and from the starting structure too where the guess goes far. A few collinear magnetic orders are tried wherever a moment survives, and the relaxation keeps the starting symmetry unless such an order lowers it. All this is at 0 K, for perfectly ordered crystals, without zero-point energy, spin–orbit coupling or a Hubbard U. VASP gives the energies, forces and stresses, and our own optimiser moves the atoms and the cell, with the stress corrected for the finite cutoff."}, "values": {"volume_Å3_per_atom": 11.68, "density_g_per_cm3": 9.17, "formation_energy_eV_per_atom": -0.305, "band_gap_eV": 0.0, "magnetic_order": "none"}, "structure": {"cell": {"a": 3.466, "b": 4.492, "c": 6.003}, "sites": [["Lu", "2a", 0, 0, 0], ["Co", "2b", 0.5, 0, 0.3807], ["C", "4e", 0.5, 0.1531, 0.6918]], "relaxed_in": "rVV10", "starting_structure": "a calculated one from the Materials Project", "before_relaxation": {"space_group": "Amm2", "cell": {"a": 3.413, "b": 4.445, "c": 5.909}, "sites": [["Lu", "2a", 0, 0, 0], ["Co", "2b", 0.5, 0, 0.3832], ["C", "4e", 0.5, 0.1548, 0.6931]]}}, "notes_on_the_results": {"notes": ["Relaxed LuCoC₂: space group Amm2, 4 atoms in the primitive cell, 11.68 Å³ per atom, 9.17 g/cm³", "Neighbours: Lu has 8 C (4 at 2.60 and 4 at 2.63 Å) and 6 Co (2 at 2.87 and 4 at 2.93 Å). Co has 4 C (2 at 1.93 and 2 at 1.99 Å) and 6 Lu (2 at 2.87 and 4 at 2.93 Å). C has 1 C at 1.38 Å, 2 Co at 1.93 and 1.99 Å and 4 Lu (2 at 2.60 and 2 at 2.63 Å). The shortest Lu–Lu distance is 3.47 Å and Co–Co 3.47 Å.", "Formation energy: −0.305 eV per atom, from hcp Lu (space group P6_3/mmc), ferromagnetic hcp Co (space group P6_3/mmc) and graphite (space group P6_3/mmc).", "Magnetism: no moments. No lower state came from starting with parallel or opposed spins.", "Band gap (rVV10): none, so it is a metal. The density of states at the Fermi level, averaged over about 0.1 eV, is 0.41 per eV per atom."]}, "run_times": {"this_calculation": ["VASP, rVV10 single point, 12 runs (light settings): from 24 s (4 atoms, 576 k-points) to 2.1 min (8 atoms, 288 k-points, spin-polarised) on 16 vCPUs, summing to 12 min.", "The learned potential PET-OMat, finite-difference Hessian to precondition DFT's relaxation, 2 runs (4 atoms): 7 to 8 s each on 4 vCPUs (Intel Xeon).", "VASP, rVV10 relaxation, 2 runs (4 atoms, 3 steps): 1.7 min (448 k-points) and 4.0 min (2,352 k-points) on 16 vCPUs.", "VASP, rVV10 single point with band energies (4 atoms, 972 k-points, bands at 386 k-points): 79 s on 16 vCPUs (AMD EPYC).", "Together these used 5.2 vCPU-hours."]}}